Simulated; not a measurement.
{"formula": "FeV2O4", "space_group": "C2/c", "property": "orbital make-up of the electronic states", "method": {"name": "r²SCAN+U (U = 2.5 eV on Fe and 1 eV on V), with Löwdin's projections of the states", "program": "our DFT code", "known_error": "In our tests on eleven compounds of Cr to Ni, VASP's U, which acts on other orbitals than our DFT code's, gave the d states 1 to 9 points more of the valence edge, in one made the lowest empty state another band's, and moved the d states' centre up by up to 0.4 eV and the anion's p down by up to 0.6 in the five where those were compared, while another choice of orbitals often changes a share by 10 to 60% of itself."}, "notes": ["Our DFT code projects the states on free atoms' orbitals, made orthogonal by Löwdin's method, and our own script averages over energy, so counts and shares are approximate.", "A shell's centre is the mean energy of the middle 80% of its filled states, over all its element's atoms, and its marks are the means around their 10% and 90% points. Its count includes its share of the bonds, so a formally empty shell has one too.", "What a shell has below the lowest energy that is counted, as in the 2s bands of N, O and F, is left out, so its count can be short.", "Energies are from the valence-band top, and states are counted down to −12 eV. A shell may have gaps between its marks, so its centre is a mean and needn't be a level. Weight in a distant band can pull a mark far out, and the centre too.", "The U lowers the filled states of the shell that it acts on and raises the empty ones, so these figures depend on its size.", "The shares of the highest filled and the lowest empty state are means over any states that are degenerate with them. Those within 0.3 eV can differ, since a flatter band nearby can outweigh that state.", "The rest of the states lies in shells that aren't named, such as most elements' outer s, or in no orbital, as between the atoms. Most metals' empty p shells aren't projected on, so their neighbours' counts and shares take in part of that weight.", "The remaining notes are on the crystal's structure and ground state.", "In our tests on oxides, the gap in r²SCAN with a U missed measured ones by 0.5 eV on average, and was about as often too wide as too narrow.", "r²SCAN+U can choose the wrong magnetic order, or give one to a crystal that really has none.", "With a U, an order of the d orbitals can distort a crystal far more than it really does."], "caution": "The crystal's structure or ground state is in some doubt; see the notes after the results.", "structure": {"cell": {"a": 8.549, "b": 8.166, "c": 6.097, "beta": 134.45}, "sites": [["Fe", "4e", 0, 0.3761, 0.25], ["V", "4a", 0, 0, 0], ["V", "4c", 0.25, 0.25, 0], ["O", "8f", 0.0115, 0.2447, 0.5402], ["O", "8f", 0.221, 0.0055, 0.9747]], "relaxed_in": "r²SCAN+U (U = 2.5 eV on Fe and 1 eV on V)", "starting_structure": "a measured one from the Crystallography Open Database"}, "values": {"filled_shells": {"Fe 3d": {"electrons_per_atom": 6.2, "centre_eV": -3.86, "lower_mark_eV": -6.5, "upper_mark_eV": -0.8}, "V 3d": {"electrons_per_atom": 3.1, "centre_eV": -2.63, "lower_mark_eV": -6.3, "upper_mark_eV": -0.4}, "O 2p": {"electrons_per_atom": 5.1, "centre_eV": -4.86, "lower_mark_eV": -6.6, "upper_mark_eV": -2.7}}, "shares_within_0.3_eV_of_the_valence_band_top_percent": {"V 3d": 56, "Fe 3d": 26, "O 2p": 16, "the rest": 2}, "shares_within_0.3_eV_of_the_conduction_band_bottom_percent": {"V 3d": 85, "O 2p": 10, "Fe 3d": 3, "the rest": 2}, "shares_of_the_highest_filled_state_percent": {"V 3d": 39, "Fe 3d": 38, "O 2p": 21, "the rest": 2}, "shares_of_the_lowest_empty_state_percent": {"V 3d": 80, "O 2p": 12, "Fe 3d": 6, "the rest": 1}}, "ground_state": {"method": "r²SCAN+U", "program": "our DFT code", "energy_above_hull_meV_per_atom": 0, "magnetic_order": "ferrimagnetic"}, "notes_on_the_results": {"notes": ["The remaining notes are on the crystal's structure and ground state.", "The crystal's structure is within 0.1 Å of space group Fddd.", "The crystal's relaxation began in space group Fd-3m with 14 atoms in the primitive cell, and didn't keep that symmetry.", "The lowest calculated mixture of competing phases rests on the fitted energy of Fe, with which that metal's compounds are usually off by 0.1 eV for each of its atoms, and seldom by over 0.3. Alloys and other metal-rich compounds of Fe are left out in r²SCAN+U, and one of them might lower the mixture.", "The electrons with a U may settle in several states, and this is the lowest that a search found in this cell."]}, "run_times": {"this_property": ["Our DFT code, r²SCAN+U single point with density of states (14 atoms, 150 k-points, 1,872-point k-mesh for the density of states, spin-polarised): 1.8 min on 16 vCPUs (AMD EPYC)."]}}